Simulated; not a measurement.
{"formula": "CaAgBi", "space_group": "P6_3mc", "property": "point defect", "of": {"defect": "interstitial Ag"}, "method": {"name": "r²SCAN+rVV10 supercell at one k-point, searched from several starting structures in PBEsol, corrected for its size, and set against HSE06's band edges", "program": "VASP 6.6.1, with our DFT code for the band edges and the permittivity, and pydefect 0.10.1 for the correction", "known_error": "This sort of defect wasn't checked systematically, but donors' levels deeper than 0.1 eV were 0.4 eV from measured ones on average, and anion vacancies' 0.6 eV; formation energies were 0.5 eV off for Schottky and Frenkel pairs, nearly all in halides, and a like calculation of neutral oxygen vacancies was 0.8 eV off; those tests had no host whose gap r²SCAN closes."}, "notes": ["Charges from +3 to −1 were calculated, in a supercell of 48 atoms whose images lie 9.7 Å apart. There, at one mean-value k-point, away from Γ, VASP relaxed nine defect structures with PBEsol, and then, with r²SCAN+rVV10, the best at each charge that the defect held. A relaxation stops, often at its first step in the second functional, once it is predicted to gain under 4 meV more in the first or 8 meV in the second, and that gain is counted. One that runs out of steps may have up to 50 meV left. The size correction (after Kumagai and Oba) uses a static permittivity of 27 to 34 by axis, from our DFT code's perturbation theory with r²SCAN. That functional gives this crystal a direct gap of only 0.12 eV, so the permittivity is a rough one, from a coarse k-mesh that avoids the points of high symmetry.", "Where Ag has a partly filled d or f shell, its levels are less sure, since r²SCAN misplaces such a shell."], "caution": "Some of these results are doubtful; see the notes after them.", "values": {"host_band_gap_eV": 0.13, "stable_charges": [1, 0], "transition_levels": [{"charges": "+1/0", "above_valence_band_eV": 0.12, "below_conduction_band_eV": 0.0, "kind": "shallow donor"}], "formation_energy_with_fermi_level_at_valence_band_top_eV": {"+1": 1.38, "0": 1.51}, "formation_energy_with_fermi_level_in_mid_gap_eV": 1.44, "growth_for_these_energies": {"favours_the_defect": "most", "chemical_potentials_from_elements_at_0_K_eV": {"Ag": 0.0}, "in_equilibrium_with": ["elemental Ag"]}, "opposite_growth": {"chemical_potentials_from_elements_at_0_K_eV": {"Ag": -0.07}, "in_equilibrium_with": ["solid CaBi₂ from the Materials Project", "solid Ca₁₁Bi₁₀ from the Materials Project"], "adds_to_formation_energy_eV": 0.07}}, "structure": {"cell": {"a": 4.826, "c": 7.761}, "sites": [["Ca", "2a", 0, 0, 0], ["Ag", "2b", "1/3", "2/3", 0.1828], ["Bi", "2b", "1/3", "2/3", 0.7842]], "relaxed_in": "r²SCAN+rVV10", "starting_structure": "a calculated one from the Materials Project"}, "ground_state": {"method": "r²SCAN+rVV10", "program": "our DFT code", "energy_above_hull_meV_per_atom": 0, "magnetic_order": "none"}, "notes_on_the_results": {"notes": ["Aligned by the mean electrostatic potential, HSE06's valence-band top lies 0.10 eV below r²SCAN+rVV10's, and its conduction-band bottom 0.06 eV below r²SCAN+rVV10's, whose gap is 0.09 eV with the supercell's settings. Spin–orbit coupling is left out, and may narrow that gap by up to about 1 eV. Unless it is said below, a deep level stays put while those edges move, so its depth changes by that edge's shift.", "The level (+1/0) is shallow: no deeper state of its electron was found by a search that began in PBEsol, and a hydrogen-like model with a calculated band mass of 0.13 free-electron masses binds it by under 0.01 eV.", "At a charge of +1, it has 4 Ag at 2.66 to 3.13 Å, 4 Bi at 2.76 to 3.13 Å and 3 Ca at 3.08 to 3.12 Å.", "With the Fermi level at the valence-band top, the formation energy is 2.19 eV at a charge of −1. By these runs that charge is never stable, and in a larger cell the defect may not keep it.", "Only its likeliest places were calculated, so a lower one may have been missed. With so narrow a gap in r²SCAN the bands are far from parabolic, so the band mass is rough, and so is a shallow level's depth. Only the nearest neighbours are listed, so longer bonds may be left out.", "The remaining notes are on the crystal's structure and ground state.", "In r²SCAN+rVV10, a gap as narrow as this crystal's is often half the real one, or less.", "Spin–orbit coupling takes the ground state's density of states at the Fermi level from 0.00 to 0.04 per eV per atom."]}, "run_times": {"this_property": ["Our DFT code, r²SCAN single point, 2 runs (6 atoms): 6 s (75 k-points) and 9 s (320 k-points) on 4 vCPUs (AMD EPYC).", "Our DFT code, r²SCAN single point with band energies, 6 runs (6 atoms): from 9 s (196 k-points, bands at 3 k-points) to 20 s (196 k-points, bands at 88 k-points) on 4 vCPUs (AMD EPYC), summing to 73 s.", "Our DFT code, HSE06 single point with band energies, 4 runs (6 atoms, 144 k-points): from 43 s (bands at 2 k-points) to 2.6 min (bands at 13 k-points) on 16 vCPUs (AMD EPYC), summing to 8.4 min.", "Our DFT code, r²SCAN DFPT permittivity and Born charges with their ground state (6 atoms, 75 k-points): 3.6 min on 4 vCPUs (AMD EPYC).", "Our DFT code, r²SCAN DFPT Γ-point phonons with their ground state (6 atoms, 75 k-points): 12 min on 4 vCPUs (AMD EPYC).", "pydefect, finite-size charge corrections, 10 runs: 2 to 5 s each on 4 vCPUs, summing to 33 s.", "Its runs, timed or not, include those on the perfect crystal, and any on an element, but not those behind its hull of competing phases."]}}